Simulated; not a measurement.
{"formula": "Mg2ZnN2", "space_group": "I4/mmm", "property": "band gap", "method": {"name": "HSE06, without phonons or spin–orbit coupling, but for the values that name the coupling", "program": "dft", "known_error": "In our tests on 150 semiconductors to which it gave 1 to 4 eV, HSE06 missed the measured gap by 0.3 eV on average, and was up to about 1 eV too narrow in ionic ones."}, "notes": ["HSE06's band edges were sought on its k-mesh, at points where the ground state's bands lie at or near their edges, and where its own levels pointed to a narrower gap. So a place that symmetry doesn't fix is usually taken from those bands, and is only rough.", "Coordinates of k are in the reciprocal axes of the conventional cell."], "structure": {"cell": {"a": 3.128, "c": 12.133}, "sites": [["Mg", "4e", 0, 0, 0.3277], ["Zn", "2a", 0, 0, 0], ["N", "4e", 0, 0, 0.1504]], "relaxed_in": "r²SCAN", "starting_structure": "a calculated one, made by putting other elements into a structure from the Materials Project or the Crystallography Open Database and relaxing it with the learned potential PET-OMat"}, "values": {"band_gap_eV": 1.33, "gap_type": "indirect", "valence_top_at": "near k = (0.17, 0, 1)", "conduction_bottom_at": "near k = (0.44, 0, 1)", "least_direct_gap_eV": 1.44, "least_direct_gap_at": "near k = (0.44, 0, 1)", "band_gap_with_spin_orbit_eV": 1.32}, "ground_state": {"method": "r²SCAN", "program": "dft", "energy_above_hull_meV_per_atom": 14, "band_gap_eV": 0.74, "magnetic_order": "none"}, "notes_on_the_results": {"notes": ["The gap with spin–orbit coupling is HSE06's, less the 0.01 eV that the coupling takes from the gap in r²SCAN on this structure."]}, "run_times": {"this_property": ["HSE06 single point with band energies (5 atoms, 243 k-points, bands at 2 k-points): 17 s on 16 vCPUs (Intel Xeon).", "r²SCAN+SOC single point with band energies (5 atoms, 243 k-points, with a search for the band edges): 20 s on 4 vCPUs (AMD EPYC).", "Together these used 5.9 vCPU-minutes.", "Of these, the runs added for a study of the band edges with spin–orbit coupling used 80 vCPU-seconds."]}}